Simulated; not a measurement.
{"formula": "Zr4CSb2As", "space_group": "P-3m1", "property": "Bader charges", "method": {"name": "r²SCAN, with Bader's analysis of the density", "program": "our DFT code", "known_error": "In our tests on over 100 crystals, our DFT code's and VASP's mean charges of an element differed by 0.01 e in the median, and by about 0.3 e at most, in perchlorates, where our DFT code's match a calculation with all the electrons."}, "notes": ["Sites are numbered by element in the order of the structure's list, and are given only where an element's atoms differ by 0.05 e or more.", "A Bader charge is not an oxidation state: in a salt it's usually smaller, and in an alloy it also counts how the atoms share the space.", "Our own script averages the atoms' charges, and gives any maximum of the density on a bond between two like atoms of a non-metal or metalloid to those atoms.", "Electrons between the atoms, as in an electride, count as an atom's unless the density has a maximum there.", "The values leave out spin–orbit coupling."], "values": {"mean_charges_e": {"Zr": 1.6, "C": -2.18, "Sb": -1.26, "As": -1.72}, "charges_of_unlike_sites_e": {"Zr1": 1.69, "Zr2": 1.52}, "mean_basin_volumes_Å3": {"Zr": 14.6, "C": 17.5, "Sb": 30.5, "As": 24.7}}, "structure": {"cell": {"a": 3.695, "c": 13.662}, "sites": [["Zr", "2d", "1/3", "2/3", 0.0861], ["Zr", "2d", "1/3", "2/3", 0.3851], ["C", "1a", 0, 0, 0], ["Sb", "2d", "1/3", "2/3", 0.761], ["As", "1b", 0, 0, 0.5]], "relaxed_in": "r²SCAN", "starting_structure": "a calculated one from the Open Quantum Materials Database"}, "ground_state": {"method": "r²SCAN", "program": "our DFT code", "energy_above_hull_meV_per_atom": 96, "magnetic_order": "none"}, "run_times": {"this_property": ["Our DFT code, r²SCAN single point with Bader charges (8 atoms, 676 k-points): 33 s on 4 vCPUs (Intel Xeon)."]}}